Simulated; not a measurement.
{"formula": "GdRu2Si2", "space_group": "I4/mmm", "property": "magnetic ground state among collinear orders", "method": {"name": "r²SCAN", "program": "dft", "known_error": "On compounds whose moments are Gd's in our tests, it told rightly whether a magnet has a net moment or is an antiferromagnet in 74 of 88, and gave a net moment to 14 of the 68 antiferromagnets. Its competing phases and elements may have used one too. Put on one zero, their energies agreed within 0.13 meV per atom in nine of ten, but about one magnetic run in fifty ended in another state."}, "notes": ["The moments are spins alone, and a site's is that within a sphere whose radius is about 0.4 of its atom's shortest bond.", "r²SCAN can choose the wrong magnetic order in a metal."], "caution": "Some of these results are doubtful; see the notes after them.", "values": {"magnetic_order": "ferromagnetic", "kind_of_order_is_decided_in_this_method": false, "net_moment_μB_per_formula_unit": 7.21, "magnetisation_T": 1.0, "site_moments_μB": {"Gd": 7.1}, "spin_polarisation_at_fermi_level_percent": -13, "list_of_orders": [{"order": "parallel spins", "energy_meV_per_magnetic_atom": 0}, {"order": "spins opposed in half of the Gd–Gd pairs at 4.17 Å, half at 5.64 Å and half at 5.90 Å", "energy_meV_per_magnetic_atom": 5.9}, {"order": "spins opposed in half of the Gd–Gd pairs at 4.17 Å, half at 5.64 Å and all at 5.90 Å", "energy_meV_per_magnetic_atom": 8.4}, {"order": "spins opposed in all of the Gd–Gd pairs at 4.17 Å, half at 5.64 Å and none at 5.90 Å", "energy_meV_per_magnetic_atom": 12.8}]}, "measured": ["The measured magnetic order is antiferromagnetic, k = (0.22, 0, 0), by neutron and x-ray scattering, on a single crystal, at low temperature (Devishvili, thesis, 2010).", "The measured ordered moment of its Gd atoms is 6.98 μB, at 5 K, by neutron diffraction, on a powder (Paddison et al., arXiv:2406.04524, 2024).", "A real order can be non-collinear, or repeat over a longer distance than any of the few arrangements that are calculated.", "An ordered moment that is measured by neutrons includes the orbital part, and in an antiferromagnet is lowered by zero-point fluctuations of the spins, while a calculated one is the spin within a sphere.", "Measured: saturation moment per atom 1.4 μB (ThCr2Si2-type tetragonal, forced ferromagnetic, single crystal, 5 K, magnetization)."], "structure": {"cell": {"a": 4.173, "c": 9.607}, "sites": [["Gd", "2a", 0, 0, 0], ["Ru", "4d", 0, 0.5, 0.25], ["Si", "4e", 0, 0, 0.3663]], "relaxed_in": "r²SCAN", "starting_structure": "a calculated one from the Materials Project"}, "ground_state": {"method": "r²SCAN", "program": "dft", "energy_above_hull_meV_per_atom": 0}, "notes_on_the_results": {"notes": ["By their coarse meshes of k-points, the list's energies can be several meV off.", "The polarisation is averaged over about 0.1 eV, and is negative since it favours the minority spin.", "The magnetic order is undecided, since the lowest states are too close to rank with confidence. One of them has opposed spins and no net moment, and the values are for another.", "This is the lowest state found from five collinear starts. The list's distances and energies, per Gd, are from rougher runs with fewer k-points, on the structure relaxed from parallel spins. With the full k-points, and relaxed only where that promised a gain, the best other state lies 2.6 meV per Gd higher. The list leaves out further states, from +15.5 up."]}}